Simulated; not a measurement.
{"film": "NiSi", "face": "NiSi(111)", "precursor": "NiCl2", "co_reactants": ["SiH4", "H2"], "about": "A calculated cycle of thermal atomic layer deposition (ALD), in growth on one face of the film itself, so it says nothing of nucleation on another material. Its values are calculated, and use a measurement only where they say so. The precursor and the process may never have been tried, and volatility wasn't calculated. * marks an adsorbed species, (g) a gas and (s) a solid. Formulas show which atoms are joined, and no multiple bonds.", "caveat": "In rev-vdW-DF2's tests of this slab with Cl, CO and an adatom, a finer k-mesh than the energies' moved an energy of adsorption by up to 0.01 eV (0.8%), a wider cell (where the site was the same) by 0.009 eV (0.7%), and more held layers by 0.03 eV (2.3%), where the percentages are of those energies' mean size.", "series": ["Thermal ALD on NiSi(111) with SiH4 and then H2, in which the metal's precursor changes", "Thermal ALD on NiSi(111) from NiCl2, in which the co-reactant changes", "Thermal ALD from NiCl2 and SiH4 and then H2, in which the film or its face changes"], "conditions": "NiCl2 at 10 Pa for 2 s, then SiH4 at 100 Pa for 10 s, then H2 at 100 Pa for 10 s, each followed by 5 s in vacuum. Single NiCl2 units are in equilibrium with larger molecules, which are taken to land as such units with no barrier.", "method": {"slab": "The slab was cut from the crystal at rev-vdW-DF2's lattice (a = 5.156, b = 3.364, c = 5.600 Å), and is 8.2 Å thick, with its lowest 57% of atoms held and Ni and Si outermost. In rev-vdW-DF2 it had the lowest surface energy, by only 1 to 3%, of 39 endings of 9 low-index faces that aren't polar, each in its smallest cell, at chemical potentials midway between those of the film's equilibria with its two neighbouring solids.", "dft": "Plane-wave PAW DFT in our DFT code. Each adsorbed fragment and each step was calculated alone on a slab about 11 to 14 Å wide. Learned potentials proposed poses and paths, and rev-vdW-DF2 gave the structures and the adsorbates' harmonic vibrations. r²SCAN+rVV10, optB88-vdW and RPBE are single points on those. optB88-vdW is close kin to rev-vdW-DF2, so their agreement shows little. RPBE has no dispersion, and can leave a molecule unbound on those structures, which acts as a false barrier to its landing, so its kinetics means little for bulky precursors.", "network": "The steps were listed by rule: the loss of each ligand, the scissions of small fragments, chosen transfers of H and of ligands, and the ways to volatile products. A step outside that list may be faster. A metal complex or silane that any of our cycles doses is taken only in the pose in which it lands, even where a step makes it on the face. Some have a form that is lower by 0.2 to about 2 eV, so such a step can be far too slow.", "rates": "Harmonic transition-state theory, on the adsorbates' own modes less a saddle's lowest, with those under 50 cm⁻¹ raised to that, and ideal gases with their full entropy. There's no tunnelling, and equivalent paths count once. Diffusion and a molecule's landing in its adsorbed state are assumed to have no barrier. An atom joins or leaves a solid, with no barrier, as a bare adatom. On a flat face a lone one usually lies well above the solid, so the last ligand may leave more easily at a real step or island. A metal atom can also do so with one of the face's O, as at a kink, and in a further run with one halogen. Either can give etching, which may or may not be real. Where DFT's layers of a compound film's own elements, or of Al or Zn, gather into islands, atoms also pass straight between those and the solids, which can speed etching as well as growth, though a step's values are a lone adatom's. Other atoms first have to leave theirs.", "simulation": "Our own mean-field rate equations, with 15 sites a nm² and nothing fitted to measurements, ran from the clean face for up to 100 cycles. Residues can go on building up for thousands, so even a growth that isn't marked as still changing may later fall, or stop. By-products never return, one with a metal, Si or B but no C or H leaves no faster than its vapour pressure in that functional allows (where it isn't also a reactant, and the calculated solids and 100 Pa of O2 can make it up; RPBE's is often many powers of ten above the others', and can give false etching), and the face keeps its structure. In a cycle, residues stay on top and block the face, and a solid that their chemical potentials favour is only noted. The precursor was also run by itself, on the steps that all its cycles on this face share, and once more with its metal's carbides, nitrides, oxides and phosphides free to grow and one atomic layer of the film within reach. Any carbon of its own can also become graphite, with no barrier, in a third such run, and in no other. In those three its own O, and its N except on a nitride, are crowded as its other fragments are. No other solid has a surface of its own, so the model can miss the growth of an oxide that ends a real window. The cycles ended sooner only where they repeated exactly, or were very slow to integrate. Any others are marked as still changing if their deposit varied by over 5% plus 0.005 atoms a nm² in the last 30, unless they swing. A swing's mean can depend on the time steps. The metal and each calculated compound of the film's two elements can grow, with no barrier to nucleation or to mixing, though a bare metal atom reaches a compound only through its pure solid, and one atomic layer of the earlier film can react in each cycle, or in the whole of a reactant's run by itself. Many windows rest on that depth. Si or B that nothing takes up stays adsorbed, so its dose limits itself by assumption. Bare foreign adatoms that are under 1e-20 a site name no solid, unless the face also holds islands of them, or bare carbon chains.", "crowding": "A fragment's binding weakens as in DFT's layers of it, or of one with the same two or more atoms other than H, and steeply beyond the densest, which a small cell can make too sharp for a large ligand. Any other, and NH3, is raised by the layer's spreading pressure times its van der Waals footprint, and if it's volatile by at most its binding. Any attraction in DFT's layers is left out, unless single atoms gather into islands. A gas with a calculated vapour pressure counts as volatile above 1e-4 Pa, a sharp switch that can itself start or stop the growth. Only this cycle's own layers lend their curves, so another cycle on this face may crowd the same fragment differently. A molecule that may lie on top of the layer takes almost no room, so one that evaporates slowly can pile up past a layer. A metal complex's saddle is raised as its reactants are, and any other by the mean of its two sides. There are no hydrogen bonds between unlike species, so NH3 and H2O are hindered too much. In 5678 of our rev-vdW-DF2 calculations of a fragment or a saddle in a layer of another, made after this rule was chosen, the mean rise was 0.52 eV, and 0.80 eV by this rule, whose mean error was 0.50 eV (77% of the rises' mean size). 40% of those layers were of O, CO, Cl or F, and 75% on pure metals. A full layer can jam, since a step's products need their whole size in it, which can give a false lack of growth. Growth can be very sensitive to those sizes: making one residue 7% smaller cut one cycle's a hundredfold, and giving fragments that differ only in H their own sizes, in place of one, moved some onsets by over 200 K, in several functionals alike. The model also assumes that H crowds only H, that bare metal atoms crowd only each other, that a co-reactant's own O, N, halogen, Si, B, Al or Zn species crowd only each other (but for O beside a halide or oxide precursor), and that all the rest crowd each other. In DFT's layers those groups do crowd each other. The assumption stands in for a real layer's defects and for reactions on top of it, so the groups' amounts can add up to more than a real face holds. One further run has a single group."}, "checks_against_measurements": ["This model missed our pass mark against published processes (70% of each outcome right, and temperatures within 50 K, better than guessing their median and 75% in order). So did an earlier version, whose cases guided its changes. It ran at its own doses, on flat faces, and is fitted to no case, but wasn't built blind to any. Growth counted, self-limited or not, at any temperature that the paper tried, unless one foreign solid stayed favoured. The figures are rev-vdW-DF2's. Its new cases are too few for a pass. Of 6 processes that grew the metal, it grew it in 3, but all of those are just old cases with one more dose. In 6 that grew an oxide or a nitride, it grew no metal, but nothing else either. For 7 precursors, its temperatures of decomposition were a mean 219 K from the published ones (42% of the absolute temperature; +162 K with its sign), or 120 K (23%; +40 K) if their carbon can become graphite, against 85 K for guessing their median. Many of the published ones are only upper bounds, and one is disputed. On the old cases, which are no test of the changes, it grew the metal in 19 of the 24 that did (RPBE in 4, and rev-vdW-DF2 in 2 if every adsorbate crowds every other), and wrongly in 3 of the 11 that didn't. It was off by 78 K (16%; +58 K) in 18 lowest reported temperatures of growth, against 47 K for guessing, and by 267 K (50%; +255 K) in 8 of decomposition, or 126 K (24%; +37 K) with graphite, against 86 K. Temperatures outside 50 to 650 °C count as those ends, and without graphite 9 of the 15 precursors didn't decompose below 650 °C. Most of the processes that grew the metal burn the ligands of Ru, Rh or Ir, and none confirms the model's growth from a chloride, or of a silicide or an aluminide.", "Against the tabulated enthalpies of 26 whole reactions of 12 precursors (halides, carbonyls and RuO₄), for each molecule of precursor, the mean absolute error was 1.57 eV (47% of the mean size) in rev-vdW-DF2, 1.59 (47%) in r²SCAN+rVV10, 1.94 (57%) in optB88-vdW and 1.76 (52%) in RPBE. Every one was too far uphill in every method, so the methods' spread doesn't show this error. VASP repeated three of them in all but RPBE, and was a further 0.05 to 0.36 eV uphill (2% to 13% of the error). In rev-vdW-DF2, 93 differences between them of over 0.3 eV (5.1 on average) were 15% off, and 95% had the right sign. So rev-vdW-DF2 missed our pass mark (0.5 eV and 15%). For 3 that burn two precursors' ligands, the mean absolute error was 5.53 eV (8.9% of the mean size) in rev-vdW-DF2, 4.46 (7.1%) in r²SCAN+rVV10, 5.67 (9.1%) in optB88-vdW and 4.88 (7.8%) in RPBE. So rev-vdW-DF2 missed our pass mark (the same).", "Against 15 barriers of small molecules on Ru, Rh, Ir and NiAl, derived from measurements (three are those of functionals that match molecular beams, one of them RPBE), the mean absolute error was 0.41 eV (46% of the mean size) in rev-vdW-DF2, 0.50 (55%) in r²SCAN+rVV10, 0.35 (39%) in optB88-vdW and 0.16 (18%) in RPBE. On average rev-vdW-DF2 put the 7 from the gas 0.56 eV (77%) too low, the 5 splittings on the surface 0.29 eV (31%) too low and the 3 recombinations 0.28 eV (22%) too high. In rev-vdW-DF2, 29 differences between them of over 0.2 eV (0.87 on average) were 58% off, and 86% had the right sign. So rev-vdW-DF2 missed our pass mark (0.2 eV and 25%, with differences under 50% off and 85% right in sign). RPBE met it. Trends between faces are barely tested. No measured case had a halogen, a precursor or a large ligand, or was on Mo or a silicide.", "Against 9 binding energies of H, O and small molecules on Ru, Rh and Ir, derived from measurements, the mean absolute error was 0.33 eV (29% of the mean size) in rev-vdW-DF2, 0.49 (43%) in r²SCAN+rVV10, 0.33 (29%) in optB88-vdW and 0.29 (25%) in RPBE. In rev-vdW-DF2, all of them were too strong. RPBE's error is mostly that of NH₃ and two alkanes, which it binds too weakly or not at all. In rev-vdW-DF2, 7 differences between them of over 0.2 eV (0.61 on average) were 25% off, and 100% had the right sign. So rev-vdW-DF2 missed our pass mark (0.2 eV and 25%, with differences under 50% off and 85% right in sign). Trends between faces are barely tested. No measured case had a halogen, a precursor or a large ligand, or was on Mo or a compound."], "this_network": {"fragments": 23, "steps": {"with a saddle": 31, "dropped, since a fragment of theirs falls apart by itself": 1}, "layers": 7}, "how_steps_are_given": "Each functional's list is the reaction energy and the barrier (electronic, in eV), and log10 of the rate constant per second at 200, 300 and 400 °C. All are for the bare face, and count from reactants that lie apart, so crowding changes them. A rate is the constant times each reactant's coverage, and a landing's is for one site at its dose's pressure. The bonds and the prefactor are rev-vdW-DF2's, and the prefactor goes with the electronic barrier at 300 °C. The lists of fastest steps rank only scissions, chosen transfers and desorption, and not additions or most other reverse steps, which may be faster.", "cycle": {"simulation": "rev-vdW-DF2's at 225 °C", "outcome": "self-limited growth; a dose converts or removes nearly all of the main solid within reach, so the amounts may depend on that assumed depth", "its last cycle's balance for each Ni atom, to two figures, without traces but with side reactions, which an endless supply of gas can make huge": "0.34 [NiCl2]2(g) + 0.31 NiCl2(g) + 1.5 SiH4(g) → 0.13 NiSi2(s) + 0.87 NiSi(s) + 0.17 SiCl4(g) + 0.14 SiCl2(g) + 0.077 SiH3Cl(g) + 0.39 Cl2(g) + 2.9 H2(g) + 0.16 HCl(g)", "doubt": "For its gases to leave at 225 °C, the model's crowding has to weaken their binding: Cl2's by at least 3.2 eV. On a real face they may stay, or react in another way.", "route": "One closed route along that cycle's net flows, for one unit of NiSi. Others run beside it, so its net reaction needn't be the balance. On balance this route takes up no H2.", "net": {"reaction": "1/2 [NiCl2]2(g) + 3/2 SiH4(g) → NiSi(s) + 1/2 SiCl4(g) + 3 H2(g)", "electronic energy, and free energy at 200, 300 and 400 °C with each gas at 1 bar, in eV": {"rev-vdW-DF2": [-3.68, -4.23, -4.33, -4.43], "r²SCAN+rVV10": [-3.33, -3.88, -3.98, -4.08], "optB88-vdW": [-3.41, -3.96, -4.06, -4.17], "RPBE": [-2.94, -3.49, -3.59, -3.69]}, "agreement": "The functionals agree on the sign at 300 °C, where they differ by up to 0.74 eV, or 19% of its mean size.", "by_other_methods": {"about": "Enthalpy at 298 K, partly from measurement. The gases and the solid's free atoms are in each method, in Gaussians, with rev-vdW-DF2's vibrations. The atoms condense by their elements' measured enthalpies of sublimation (CRC Handbook, 2000), and a compound forms from its elements in rev-vdW-DF2. It has no spin–orbit coupling, whose lowering of a heavy atom would put deposition further downhill. No rate or simulation uses it. Against the tabulated enthalpies of 12 reductions of gaseous halides and oxides by H₂, the mean absolute error was 0.46 eV (20% of the mean size) in ωB97M-V, 0.55 (23%) in ωB97M(2) and 0.35 (15%) in CCSD(T). So ωB97M-V missed our pass mark (0.5 eV and 15%). On the 26 reactions by which the slabs' methods were checked, the mean absolute error was 0.72 eV (21% of the mean size) in ωB97M-V, 0.85 (25%) in ωB97M(2) and 0.32 (9.4%) in CCSD(T). On the 3 that burn ligands, the mean absolute error was 1.68 eV (2.7% of the mean size) in ωB97M-V, 1.68 (2.7%) in ωB97M(2) and 0.32 (2.1%) in CCSD(T) (on the 1 that gave a value). No scored case had Rh or Ir. The double hybrid ωB97M(2) can break down on Ni and Co complexes: it gives 4.0 eV for Ni(CO)4 → Ni + 4 CO, over twice CCSD(T)'s 1.9. No scored case had Co.", "enthalpy_at_25_°C_eV": {"ωB97M-V": -3.34, "ωB97M(2)": -3.14}}}, "doses": [{"dose": "NiCl2", "sum": "3/10 NiSi2(s) + 1/2 [NiCl2]2(g) → 1/10 Ni3Si(s) + Ni* + 1/2 SiCl4(g)", "steps": [{"step": "[NiCl2]2(g) → 2 NiCl2*", "times": "1/2", "rev-vdW-DF2": [-7.21, 0.0, 3.5, 2.4, 1.1], "r²SCAN+rVV10": [0.0], "optB88-vdW": [-7.01, 0.0, 3.4, 2.2, 0.9], "RPBE": [-5.23, 0.0, 0.0, -1.1, -2.0]}, {"step": "NiCl2* → NiCl* + Cl*, with no saddle by assumption", "times": "1/2", "note": "Many starts of NiCl2* fell apart as they relaxed on the learned potential PET-MAD, so the simulation lets it split and rejoin with no saddle, beside any path that has one. DFT didn't test that.", "reaction_energy_eV": {"rev-vdW-DF2": -0.75, "r²SCAN+rVV10": -0.78, "optB88-vdW": -0.76, "RPBE": -0.87}}, {"step": "3/5 NiSi2(s) → 1/5 Ni3Si(s) + Si*", "times": "1/2", "reaction_energy_eV": {"rev-vdW-DF2": -0.23, "r²SCAN+rVV10": -0.32, "optB88-vdW": -0.2, "RPBE": -0.25}}, {"step": "NiCl2* + Si* → NiCl* + SiCl*", "times": "1/2", "rev-vdW-DF2": [-0.37, 0.55, 7.1, 8.1, 8.8], "r²SCAN+rVV10": [-0.35, 0.68, 5.6, 6.9, 7.8], "optB88-vdW": [-0.39, 0.5, 7.5, 8.5, 9.1], "RPBE": [-0.55, 0.49, 7.7, 8.6, 9.2], "bonds_at_the_saddle": "Ni–Cl 2.59 Å, Cl–Si 2.42 Å", "log10_prefactor": 12.9}, {"step": "NiCl* → Ni* + Cl*", "rev-vdW-DF2": [-0.16, 0.71, 5.0, 6.3, 7.2], "r²SCAN+rVV10": [-0.16, 0.83, 3.7, 5.3, 6.3], "optB88-vdW": [-0.19, 0.61, 6.0, 7.2, 8.0], "RPBE": [-0.22, 0.57, 6.5, 7.5, 8.3], "bonds_at_the_saddle": "Ni–Cl 3.47 Å", "log10_prefactor": 12.6}, {"step": "SiCl* + Cl* → SiCl2*", "times": "1/2", "rev-vdW-DF2": [0.84, 1.19, -0.3, 1.9, 3.4], "r²SCAN+rVV10": [1.06, -2.5, 0.1, 1.9], "optB88-vdW": [0.74, 1.2, -0.4, 1.8, 3.4], "RPBE": [0.78, 1.32, -1.7, 0.7, 2.4], "bonds_at_the_saddle": "Cl–Si 2.42 Å", "log10_prefactor": 12.3}, {"step": "SiCl2* + Cl* → SiCl3*", "times": "1/2", "rev-vdW-DF2": [0.62, 0.77, 4.4, 5.8, 6.8], "r²SCAN+rVV10": [0.7, 0.87, 3.4, 5.0, 6.1], "optB88-vdW": [0.57, 0.78, 4.3, 5.7, 6.7], "RPBE": [0.89, 3.2, 4.8, 6.0], "bonds_at_the_saddle": "Si–Cl 2.98 Å", "log10_prefactor": 12.6}, {"step": "SiCl3* + Cl* → SiCl4*", "times": "1/2", "rev-vdW-DF2": [1.53, 2.05, -9.3, -5.5, -2.8], "r²SCAN+rVV10": [1.67, 2.28, -11.7, -7.5, -4.5], "optB88-vdW": [1.53, 2.07, -9.5, -5.7, -3.0], "RPBE": [1.28, 2.09, -9.7, -5.8, -3.1], "bonds_at_the_saddle": "Si–Cl 2.13 Å", "log10_prefactor": 12.5}, {"step": "SiCl4* → SiCl4(g)", "times": "1/2", "rev-vdW-DF2": [0.41, 0.41, 12.0, 12.5, 12.9], "r²SCAN+rVV10": [0.44, 0.44, 11.7, 12.3, 12.7], "optB88-vdW": [0.52, 0.52, 10.8, 11.5, 12.0], "RPBE": [-0.24, 0.0, 13.0, 13.1, 13.1], "log10_prefactor": 16.1}]}, {"dose": "SiH4", "sum": "1/10 Ni3Si(s) + Ni* + 3/2 SiH4(g) → 3/10 NiSi2(s) + NiSi(s) + 3 H2(g)", "steps": [{"step": "SiH4(g) → SiH4*", "times": "3/2", "rev-vdW-DF2": [-0.27, 0.0, 5.2, 5.1, 5.1], "r²SCAN+rVV10": [-0.28, 0.0, 5.2, 5.1, 5.1], "optB88-vdW": [-0.31, 0.0, 5.2, 5.1, 5.1], "RPBE": [0.13, 0.13, 2.6, 3.0, 3.4]}, {"step": "SiH4* → SiH3* + H*", "times": "3/2", "rev-vdW-DF2": [-1.21, 0.2, 9.3, 9.7, 9.9], "r²SCAN+rVV10": [-1.43, 0.15, 9.8, 10.1, 10.3], "optB88-vdW": [-1.19, 0.25, 8.8, 9.2, 9.5], "RPBE": [-1.19, 0.25, 8.8, 9.2, 9.5], "bonds_at_the_saddle": "Si–H 1.55 Å", "log10_prefactor": 11.4}, {"step": "SiH3* → SiH2* + H*", "times": "3/2", "rev-vdW-DF2": [-0.44, 0.41, 8.4, 9.1, 9.5], "r²SCAN+rVV10": [-0.56, 0.31, 9.4, 9.9, 10.3], "optB88-vdW": [-0.39, 0.54, 7.0, 7.9, 8.6], "RPBE": [-0.4, 0.5, 7.4, 8.2, 8.8], "bonds_at_the_saddle": "Si–H 2.18 Å", "log10_prefactor": 12.6}, {"step": "SiH2* → SiH* + H*", "times": "3/2", "rev-vdW-DF2": [-0.92, 0.3, 9.6, 10.0, 10.4], "r²SCAN+rVV10": [-1.16, 0.25, 10.1, 10.5, 10.8], "optB88-vdW": [-0.81, 0.41, 8.3, 9.0, 9.5], "RPBE": [-0.87, 0.34, 9.1, 9.6, 10.0], "bonds_at_the_saddle": "Si–H 1.81 Å", "log10_prefactor": 12.7}, {"step": "SiH* → Si* + H*", "times": "3/2", "rev-vdW-DF2": [-0.28, 0.56, 7.5, 8.5, 9.2], "r²SCAN+rVV10": [-0.32, 0.56, 7.5, 8.5, 9.2], "optB88-vdW": [-0.27, 0.62, 6.9, 8.0, 8.8], "RPBE": [-0.26, 0.6, 7.1, 8.2, 8.9], "bonds_at_the_saddle": "Si–H 2.02 Å", "log10_prefactor": 13.5}, {"step": "2 H* → H2*", "times": "3", "rev-vdW-DF2": [1.15, 1.33, -0.4, 2.0, 3.7], "r²SCAN+rVV10": [1.43, 1.52, -2.3, 0.4, 2.3], "optB88-vdW": [1.15, 1.39, -1.0, 1.5, 3.2], "RPBE": [1.08, 1.35, -0.6, 1.8, 3.5], "bonds_at_the_saddle": "H–H 0.88 Å", "log10_prefactor": 13.7}, {"step": "H2* → H2(g)", "times": "3", "rev-vdW-DF2": [0.07, 0.07, 10.9, 10.9, 10.8], "r²SCAN+rVV10": [0.06, 0.06, 11.0, 11.0, 10.9], "optB88-vdW": [0.08, 0.08, 10.7, 10.7, 10.7], "RPBE": [-0.02, 0.0, 11.8, 11.6, 11.4], "log10_prefactor": 11.5}, {"step": "Ni* → Ni(s)", "reaction_energy_eV": {"rev-vdW-DF2": 0.51, "r²SCAN+rVV10": 0.51, "optB88-vdW": 0.49, "RPBE": 0.59}}, {"step": "1/2 Ni3Si(s) + Si* → 3/2 NiSi(s)", "times": "1/5", "reaction_energy_eV": {"rev-vdW-DF2": -0.12, "r²SCAN+rVV10": 0.05, "optB88-vdW": -0.16, "RPBE": -0.06}}, {"step": "1/2 Ni(s) + Si* → 1/2 NiSi2(s)", "times": "2", "reaction_energy_eV": {"rev-vdW-DF2": -0.02, "r²SCAN+rVV10": 0.07, "optB88-vdW": -0.04, "RPBE": 0.0}}, {"step": "NiSi2(s) → NiSi(s) + Si*", "times": "7/10", "reaction_energy_eV": {"rev-vdW-DF2": -0.47, "r²SCAN+rVV10": -0.5, "optB88-vdW": -0.44, "RPBE": -0.46}}]}]}, "competing_reactions": {"fastest_steps_of_each_reactant_and_ligand": {"NiCl2*": [{"step": "NiCl2* → NiCl* + Cl*, with no saddle by assumption", "values": "as above"}, {"step": "NiCl2* → NiCl* + Cl*", "rev-vdW-DF2": [-0.75, 0.2, 10.4, 10.8, 11.1], "r²SCAN+rVV10": [-0.78, 0.25, 9.9, 10.4, 10.7], "optB88-vdW": [-0.76, 0.21, 10.3, 10.7, 11.0], "RPBE": [-0.87, 0.18, 10.6, 11.0, 11.2], "bonds_at_the_saddle": "Ni–Cl 2.62 Å", "log10_prefactor": 12.6}, {"step": "NiCl2* + SiH3* → NiCl* + SiH3Cl*", "note": "In DFT further bonds parted beyond its top.", "rev-vdW-DF2": [7.3, 8.5, 9.1], "r²SCAN+rVV10": [0.74, 0.74, 5.6, 7.1, 8.2], "optB88-vdW": [0.54, 0.54, 7.8, 8.6, 9.0], "RPBE": [0.4, 0.44, 7.6, 8.3, 8.8], "bonds_at_the_saddle": "Ni–Cl 2.27 Å, Cl–Si 2.77 Å", "log10_prefactor": 13.6}, {"step": "NiCl2* → NiCl2(g)", "rev-vdW-DF2": [4.15, 4.15, -26.4, -18.8, -13.5], "r²SCAN+rVV10": [4.05, 4.05, -25.4, -18.0, -12.8], "optB88-vdW": [4.03, 4.03, -25.1, -17.8, -12.7], "RPBE": [2.95, 2.95, -13.6, -8.3, -4.6], "log10_prefactor": 17.6}], "SiH4*": [{"step": "SiH4* → SiH4(g)", "rev-vdW-DF2": [0.27, 0.27, 11.3, 11.6, 11.8], "r²SCAN+rVV10": [0.28, 0.28, 11.2, 11.5, 11.7], "optB88-vdW": [0.31, 0.31, 10.9, 11.3, 11.5], "RPBE": [-0.13, 0.0, 13.0, 13.1, 13.1], "log10_prefactor": 14.0}, {"step": "SiH4* → SiH3* + H*", "values": "as above"}, {"step": "SiH4* + Cl* → SiH3* + HCl*", "note": "Its top is the highest of several saddles.", "rev-vdW-DF2": [0.68, 1.29, -1.8, 0.4, 2.0], "r²SCAN+rVV10": [0.73, 1.31, -2.0, 0.3, 1.8], "optB88-vdW": [0.73, 1.46, -1.1, 0.7], "RPBE": [0.62, 1.43, -3.3, -0.8, 0.9], "bonds_at_the_saddle": "Si–H 2.05 Å, H–Cl 1.66 Å", "log10_prefactor": 11.8}], "H2*": [{"step": "H2* → H2(g)", "values": "as above"}, {"step": "H2* → 2 H*", "rev-vdW-DF2": [-1.15, 0.18, 7.8, 8.0, 8.2], "r²SCAN+rVV10": [-1.43, 0.09, 8.8, 8.9, 8.9], "optB88-vdW": [-1.15, 0.25, 7.1, 7.5, 7.7], "RPBE": [-1.08, 0.28, 6.8, 7.2, 7.5], "bonds_at_the_saddle": "H–H 0.88 Å", "log10_prefactor": 9.6}, {"step": "H2* + Cl* → HCl* + H*", "rev-vdW-DF2": [0.74, 1.21, -3.5, 0.1], "r²SCAN+rVV10": [0.73, 1.2, -3.4, -1.3, 0.1], "optB88-vdW": [0.78, 1.28, -4.3, -2.0, -0.5], "RPBE": [0.74, 1.31, -4.6, -2.3, -0.7], "bonds_at_the_saddle": "H–H 0.96 Å, H–Cl 1.62 Å", "log10_prefactor": 9.2}]}, "the_precursor_alone": {"about": "One dose and purge of the precursor on the clean face at 400 °C, in rev-vdW-DF2's simulation.", "gases_given_off_less_taken_up_per_nm2": {"NiCl2(g)": -32, "Cl2(g)": 17, "SiCl4(g)": 6.2, "[NiCl2]2(g)": -0.13, "SiCl2(g)": 0.024}, "left_on_each_nm2": {"Ni*": 7.8, "NiCl2*": 0.92}, "doubt": "For its gases to leave at 400 °C, the model's crowding has to weaken their binding: Cl2's by at least 2.6 eV. On a real face they may stay, or react in another way.", "one_of_its_routes": "NiCl2(g) → Ni* + Cl2(g)", "steps": [{"step": "NiCl2(g) → NiCl2*", "rev-vdW-DF2": [-4.15, 0.0, 3.4, 3.8, 3.8], "r²SCAN+rVV10": [-4.05, 0.0, 3.2, 3.8, 3.8], "optB88-vdW": [-4.03, 0.0, 3.5, 3.8, 3.8], "RPBE": [-2.95, 0.0, 3.9, 3.8, 3.8]}, {"step": "NiCl2* → NiCl* + Cl*, with no saddle by assumption", "values": "as above"}, {"step": "NiCl* → Ni* + Cl*", "values": "as above"}, {"step": "2 Cl* → Cl2(g)", "note": "No minimum was found for Cl2*, whose pieces stand for it.", "rev-vdW-DF2": [4.84, 4.84, -35.6, -26.7, -20.6], "r²SCAN+rVV10": [5.34, 5.34, -40.9, -31.1, -24.3], "optB88-vdW": [4.91, 4.91, -36.3, -27.3, -21.0], "RPBE": [4.3, 4.3, -29.9, -22.0, -16.5], "log10_prefactor": 15.8}]}, "by_thermodynamics": {"about": "Each reactant's most favourable overall reaction by itself or with the film, whatever its rate, among the calculated solids and this network's gases, by rev-vdW-DF2's free energy at 300 °C.", "NiCl2": {"reaction": "2 NiSi(s) + NiCl2(g) → 3/2 Ni2Si(s) + 1/2 SiCl4(g)", "electronic energy, and free energy at 200, 300 and 400 °C with each gas at 1 bar, in eV": {"rev-vdW-DF2": [-3.32, -2.82, -2.72, -2.62], "r²SCAN+rVV10": [-3.12, -2.62, -2.52, -2.42], "optB88-vdW": [-3.21, -2.71, -2.61, -2.51], "RPBE": [-2.79, -2.29, -2.2, -2.1]}, "agreement": "The functionals agree on the sign at 300 °C, where they differ by up to 0.52 eV, or 21% of its mean size."}, "SiH4": {"reaction": "NiSi(s) + SiH4(g) → NiSi2(s) + 2 H2(g)", "electronic energy, and free energy at 200, 300 and 400 °C with each gas at 1 bar, in eV": {"rev-vdW-DF2": [-0.23, -0.75, -0.85, -0.95], "r²SCAN+rVV10": [-0.29, -0.81, -0.91, -1.01], "optB88-vdW": [-0.08, -0.61, -0.7, -0.8], "RPBE": [-0.02, -0.54, -0.64, -0.74]}, "agreement": "The functionals agree on the sign at 300 °C, where they differ by up to 0.27 eV, or 35% of its mean size."}, "H2": "none"}, "decomposition_in_the_gas": {"method": "Single points in Gaussian bases in our DFT code, on PBE0-D3(BJ) structures, for the single steps that a search with the learned potential OrbMol-v2 found likeliest. Saddles have transition-state theory's rates, and bonds that break without one a ceiling, from rejoining at every collision. The rates are for 10 Pa of the vapour in 100 Pa of N2, and are forward ones alone, so less is lost where the products rejoin. Surfaces, chains and routes of several steps aren't counted, and can be far faster. Against 5 measured rates of silanes' and aluminium alkyls' eliminations at high pressure, the rates were off by a mean factor of 18.1 in ωB97M-V, 19.8 in PBE0-D3(BJ) and 86.0 in r²SCAN-D4. As free-energy barriers, in ωB97M-V, 8 differences between them of over 0.2 eV (0.68 on average) were 29% off, and 100% had the right sign. So ωB97M-V missed our pass mark (tenfold, with differences under 50% off and 85% right in sign). No transition metal's rate was checked, nor the slowing at low pressure. These rates aren't in the simulation.", "NiCl2": {"fastest_at_400_°C": "NiCl2 → NiCl + Cl", "doubts": ["These are the rates of the route through single NiCl2 alone, and neither the vapour's rate nor a ceiling on it: at 300 °C it's mostly oligomers, which may decompose far faster by themselves."], "log10 of the calculated channels' forward rate per second at 200, 300 and 400 °C": {"ωB97M-V": [-29.8, -21.9, -16.8], "PBE0-D3(BJ)": [-31.4, -23.2, -17.9], "r²SCAN-D4": [-35.1, -26.2, -20.6], "ωB97M(2)": [-28.6, -20.9, -16.0], "CCSD(T)": [-32.5, -24.1, -18.7]}, "notes_on_the_results": {"doubts": ["The splitting of Ni2Cl4 isn't counted as decomposition. In ωB97M-V, under 0.1% of the formula units in 10 Pa are single NiCl2 at 100 °C, and 96.7% at 400 °C. The total lacks their reactions with each other, and the oligomers' own channels."]}}, "SiH4": {"fastest_at_400_°C": "SiH4 → SiH2 + H2", "doubts": ["This molecule is one of the check's. At 837 °C and high pressure, ωB97M-V's rate for single molecules is 7.4 times too slow."], "log10 of the calculated channels' forward rate per second at 200, 300 and 400 °C": {"ωB97M-V": [-13.9, -9.4, -6.3], "PBE0-D3(BJ)": [-14.8, -10.2, -6.9], "r²SCAN-D4": [-15.2, -10.5, -7.2], "ωB97M(2)": [-14.9, -10.2, -7.0], "CCSD(T)": [-14.4, -9.8, -6.7]}}, "H2": {"fastest_at_400_°C": "H2 → 2 H", "log10 of a ceiling on the calculated channels' forward rate per second at 200, 300 and 400 °C": {"ωB97M-V": [-39.8, -31.6, -25.8], "PBE0-D3(BJ)": [-38.0, -30.1, -24.5], "r²SCAN-D4": [-39.4, -31.3, -25.6], "ωB97M(2)": [-39.8, -31.6, -25.8], "CCSD(T)": [-40.2, -31.9, -26.1]}}}}, "simulated_growth": {"about": "Simulated every 25 °C. Growth is the metal's atoms a nm² in the last cycle, and counts from 0.15. It's unlimited, as in chemical vapour deposition, if it's over 30 or if a dose of the precursor by itself still deposits over a quarter as much after 200 to 1,900 s of it, on the shared steps, which lack any traps or routes that this cycle's add. That deposit may then still be changing, by tenfold or more. What one reactant deposits otherwise is named at about that share, and etching is a net loss of the metal. Such rates assume an endless supply of gas. Self-limited growth needn't be saturated, since the cycle may clear the residues that stop a reactant by itself. A window is where growth is self-limited, the metal's share of the deposit is within 9 at.% of the film's, the precursor doesn't go on depositing with its residues, and no foreign solid is named. One is named only if it's favoured at the end of every dose (in unlimited growth, of the precursor's), among the elements and the incomplete set of compounds, nearly all binary, that were calculated. The face also has to hold over one atom a nm² of each of its foreign elements, even if only in whole ligands, so a solid may be favoured within a window too. Of several, the one that gains most for each of its atoms is named, though another may be more stable. Where the cycles swing, and no solid passes that test in all of them, one that passes it in over half of them is named. All four functionals put every checked deposition from a halide, a carbonyl or RuO4 too far uphill, by about half of its enthalpy's mean size, so a lack of growth, or etching, may be false even where they agree.", "doubt": "At 200 to 225 °C in rev-vdW-DF2; 250 °C in optB88-vdW; 425 to 450 and 575 to 625 °C in RPBE the deposit's ratio of Si to Ni is over an eighth off 1, so some or all of it is another silicide or the metal, though it counts as NiSi. For this halide the functionals may err downhill. rev-vdW-DF2's enthalpy of NiCl2(g) → Ni(s) + Cl2(g) at 25 °C is 0.29 eV, 63% under CCSD(T)'s 0.78 (which uses the metal's measured sublimation), and optB88-vdW's is near it. So their growth, above all by the precursor alone, may be false or begin too cold. Any metal from the precursor by itself grows at this compound face's rates, though it would soon cover the face, so such growth may be false. In rev-vdW-DF2 NiCl2's dose is over 10,000 times its vapour pressure at 50 to 275 °C, so it would probably just condense there. The model doesn't let it, so any growth there may be false. At 150 °C in rev-vdW-DF2; 175 to 200 °C in optB88-vdW the cycles don't settle, but swing, and their mean is given. Such swings need the model's uniform layer, and may not be real. In rev-vdW-DF2 at 150 and 200 to 400 °C a dose converts or removes nearly all of the main solid in the one layer within reach, so with a deeper reach it might go on. Whether rev-vdW-DF2 has a window rests on which adsorbates are assumed to crowd each other.", "rev-vdW-DF2": {"outcomes": {"50 to 75 °C": "no growth of NiSi, with solid NiCl2 favoured", "100 °C": "self-limited growth, off the film's composition, with solid NiCl2 favoured", "125 °C": "self-limited growth, off the film's composition", "150 °C": "self-limited growth, off the film's composition; a dose converts or removes nearly all of the main solid within reach, so the amounts may depend on that assumed depth", "175 °C": "self-limited growth, off the film's composition", "250 °C": "self-limited growth, off the film's composition; a dose converts or removes nearly all of the main solid within reach, so the amounts may depend on that assumed depth", "275 to 300 °C": "unlimited growth, off the film's composition, with solid NiCl2 favoured; a dose converts or removes nearly all of the main solid within reach, so the amounts may depend on that assumed depth", "325 to 650 °C": "unlimited growth, off the film's composition; a dose converts or removes nearly all of the main solid within reach, so the amounts may depend on that assumed depth"}, "°C": [100, 150, 200, 250, 300, 350, 400], "Ni in a cycle": [0.39, 3.8, 9.1, 28, 41, 44, 48], "Si in a cycle": [0.021, 1.9, 7.0, 55, 83, 87, 97], "Ni from the precursor alone": [0.026, 0.023, 0.59, 3.0, 6.7, 11, 16], "where_the_layer_swings_from_cycle_to_cycle_so_that_the_last_ones'_mean_is_given": "150 °C", "at_75_°C_where_the_cycles_give_no_growth": {"left_on_each_nm2": {"Ni*": 6.5, "NiCl2*": 5.0, "SiCl3*": 3.3}, "most_limiting_step": "NiCl2* + H* → NiCl* + HCl*, in the dose and purge of H2. Its barrier on the bare face is 1.18 eV. Made ten times faster both ways, it raises the growth a few cycles later from 0.0017 to 0.31, the most of 26 tried that pile up no residue. Over the last 20 of 200 more cycles the mean growth is 0.31 with that haste, and 0.036 without."}}, "r²SCAN+rVV10": {"outcomes": {"50 to 150 °C": "no growth of NiSi, with solid NiCl2 favoured", "175 °C": "self-limited growth, off the film's composition, with solid NiCl2 favoured", "200 to 225 °C": "self-limited growth, off the film's composition", "250 °C": "self-limited growth, off the film's composition; a dose converts or removes nearly all of the main solid within reach, so the amounts may depend on that assumed depth", "275 °C": "self-limited growth; a dose converts or removes nearly all of the main solid within reach, so the amounts may depend on that assumed depth", "300 to 450 °C": "self-limited growth, off the film's composition; a dose converts or removes nearly all of the main solid within reach, so the amounts may depend on that assumed depth", "475 to 650 °C": "unlimited growth, off the film's composition; a dose converts or removes nearly all of the main solid within reach, so the amounts may depend on that assumed depth"}, "°C": [100, 150, 200, 250, 300, 350, 400], "Ni in a cycle": [0, 0.11, 2.2, 7.3, 14, 27, 26], "Si in a cycle": [0, 0.052, 1.1, 5.0, 28, 54, 52], "Ni from the precursor alone": [0, 0, 0, -0.012, 0.0057, 0, 0], "at_150_°C_where_the_cycles_give_no_growth": {"left_on_each_nm2": {"Ni*": 4.5, "NiCl2*": 4.4, "SiCl3*": 3.3, "H*": 2.6}, "most_limiting_step": "NiCl2* + H* → NiCl* + HCl*, in the dose and purge of H2. Its barrier on the bare face is 1.37 eV. Made ten times faster both ways, it raises the growth a few cycles later from 0.11 to 0.61, the most of 15 tried that pile up no residue. Over the last 20 of 200 more cycles the mean growth is 0.96 with that haste, and 0.12 without."}}, "optB88-vdW": {"outcomes": {"50 to 75 °C": "no growth of NiSi, with solid NiCl2 favoured", "100 °C": "self-limited growth, off the film's composition, with solid NiCl2 favoured", "125 to 150 °C": "self-limited growth, off the film's composition", "175 to 250 °C": "self-limited growth; a dose converts or removes nearly all of the main solid within reach, so the amounts may depend on that assumed depth", "275 °C": "self-limited growth, off the film's composition; a dose converts or removes nearly all of the main solid within reach, so the amounts may depend on that assumed depth", "300 °C": "unlimited growth, off the film's composition, with solid NiCl2 favoured; a dose converts or removes nearly all of the main solid within reach, so the amounts may depend on that assumed depth", "325 to 650 °C": "unlimited growth, off the film's composition; a dose converts or removes nearly all of the main solid within reach, so the amounts may depend on that assumed depth"}, "°C": [100, 150, 200, 250, 300, 350, 400], "Ni in a cycle": [0.17, 2.5, 9.5, 19, 31, 32, 44], "Si in a cycle": [0, 0.05, 8.7, 27, 61, 64, 88], "Ni from the precursor alone": [0, 0.0091, 0.068, 0.3, 0.74, 2.3], "where_the_layer_swings_from_cycle_to_cycle_so_that_the_last_ones'_mean_is_given": "175 to 200 °C", "at_75_°C_where_the_cycles_give_no_growth": {"left_on_each_nm2": {"NiCl2*": 4.9, "Ni*": 4.4, "SiCl3*": 3.3, "H*": 2.9}, "most_limiting_step": "None was confirmed. Making 1/2 Ni(s) + Si* → 1/2 NiSi2(s) ten times faster both ways raises the growth a few cycles later from 0.0046 to 0.01, the most of 15 tried that pile up no residue, but that gain fades. Over the last 20 of 200 more cycles the mean growth is 0.0052 with that haste, and 0.0069 without. No other step was followed so long."}}, "RPBE": {"outcomes": {"50 to 75 °C": "no growth of NiSi", "100 to 175 °C": "self-limited growth, off the film's composition", "200 to 400 °C": "self-limited growth, off the film's composition; a dose converts or removes nearly all of the main solid within reach, so the amounts may depend on that assumed depth", "425 to 625 °C": "self-limited growth; a dose converts or removes nearly all of the main solid within reach, so the amounts may depend on that assumed depth", "650 °C": "self-limited growth, off the film's composition; a dose converts or removes nearly all of the main solid within reach, so the amounts may depend on that assumed depth"}, "°C": [100, 150, 200, 250, 300, 350, 400], "Ni in a cycle": [0.38, 1.3, 2.2, 3.5, 5.3, 7.0, 8.0], "Si in a cycle": [0, 0.17, 1.1, 1.8, 3.8, 5.3], "Ni from the precursor alone": [0, -0.022, -0.045, -0.03, 0, 0, 0], "at_75_°C_where_the_cycles_give_no_growth": {"left_on_each_nm2": {"Ni*": 7.8, "NiCl*": 4.7, "SiCl3*": 3.3}, "most_limiting_step": "NiCl2* + H* → NiCl* + HCl*, in the dose and purge of NiCl2. Its barrier on the bare face is 1.08 eV. Made ten times faster both ways, it raises the growth a few cycles later from 0.057 to 0.46, the most of 4 tried that pile up no residue. Over the last 20 of 200 more cycles the mean growth is 0.46 with that haste, and 0.057 without."}}, "rev-vdW-DF2, if every adsorbate crowds every other": {"50 to 150 °C": "no growth of NiSi, with solid NiCl2 favoured", "175 °C": "no growth of NiSi", "200 to 300 °C": "unlimited growth, off the film's composition, with solid NiCl2 favoured", "325 to 650 °C": "unlimited growth, off the film's composition"}, "rev-vdW-DF2, if a metal atom can join or leave the film with one halogen, as at a kink": {"50 to 75 °C": "no growth of NiSi, with solid NiCl2 favoured", "100 °C": "self-limited growth, off the film's composition, with solid NiCl2 favoured", "125 °C": "self-limited growth, off the film's composition", "150 to 175 °C": "self-limited growth, off the film's composition; a dose converts or removes nearly all of the main solid within reach, so the amounts may depend on that assumed depth", "200 to 225 °C": "self-limited growth; a dose converts or removes nearly all of the main solid within reach, so the amounts may depend on that assumed depth", "250 to 300 °C": "unlimited growth, off the film's composition, with solid NiCl2 favoured; a dose converts or removes nearly all of the main solid within reach, so the amounts may depend on that assumed depth", "325 to 650 °C": "unlimited growth, off the film's composition; a dose converts or removes nearly all of the main solid within reach, so the amounts may depend on that assumed depth"}}, "one_simulated_cycle": {"about": "Cycle 100 of rev-vdW-DF2's simulation at 225 °C, on each nm². Only the largest amounts are given.", "doses": [{"dose": "NiCl2", "gases_given_off_less_taken_up": {"Cl2(g)": 7.5, "[NiCl2]2(g)": -6.6, "NiCl2(g)": -6.0, "SiCl4(g)": 3.3, "HCl(g)": 0.56, "SiCl2(g)": 0.49}, "left_after_its_purge": {"Ni*": 6.3, "NiCl2*": 4.2, "SiCl3*": 3.1}, "change_in_solids": {"NiSi(s)": -6.1, "Ni3Si(s)": 4.1, "NiSi2(s)": -0.94, "Ni31Si12(s)": 0.1, "Ni(s)": 0.028}}, {"dose": "SiH4", "gases_given_off_less_taken_up": {"H2(g)": 55, "SiH4(g)": -29, "HCl(g)": 2.4, "SiCl2(g)": 1.8, "SiH3Cl(g)": 1.5}, "left_after_its_purge": {"Cl*": 4.8, "SiCl2*": 1.9, "SiCl*": 1.8, "Si*": 0.68, "H*": 0.56}, "change_in_solids": {"NiSi(s)": 22, "Ni3Si(s)": -4.1, "NiSi2(s)": 3.9, "Ni31Si12(s)": -0.1, "Ni(s)": -0.028}}, {"dose": "H2", "gases_given_off_less_taken_up": {"SiCl2(g)": 0.48, "HCl(g)": 0.014, "H2(g)": -0.0078}, "left_after_its_purge": {"Cl*": 4.7, "SiCl*": 2.2, "SiCl2*": 1.2, "Si*": 0.84, "H*": 0.56}, "change_in_solids": {"NiSi2(s)": -0.42, "NiSi(s)": 0.42}}]}, "simulated_window_up_to_400_°C": {"rev-vdW-DF2": "200 to 225 °C", "r²SCAN+rVV10": "275 °C", "optB88-vdW": "175 to 250 °C", "RPBE": "none", "agreement": "The functionals disagree on whether there is one.", "rev-vdW-DF2, if every adsorbate crowds every other": "none", "rev-vdW-DF2, if a metal atom can join or leave the film with one halogen, as at a kink": "200 to 225 °C", "caveat": "Within rev-vdW-DF2's window, a long dose of the precursor by itself favours solid NiCl2. So it would condense at this pressure.", "solids_within_a_cycle": "At 225 °C rev-vdW-DF2 favours solid NiCl2 after NiCl2, by 0.18 eV an atom. The model keeps such atoms on top, for another dose to remove, so a real film may be less pure, or that solid.", "self-limited growth, without the window's other conditions": {"rev-vdW-DF2": "100 to 250 °C", "r²SCAN+rVV10": "175 to 400 °C", "optB88-vdW": "100 to 275 °C", "RPBE": "100 to 400 °C"}}}